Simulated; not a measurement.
{"formula": "Mg3ZnO4", "space_group": "P-43m", "property": "point defect", "of": {"defect": "Mg vacancy"}, "method": {"name": "r²SCAN supercell at one k-point, searched from several starting structures in PBEsol, corrected for its size, and set against HSE06's band edges", "program": "VASP 6.6.1, with our DFT code for the band edges and the permittivity, and pydefect 0.10.1 for the correction", "known_error": "This sort of defect wasn't checked systematically, but donors' levels deeper than 0.1 eV were 0.4 eV from measured ones on average, and anion vacancies' 0.6 eV, and localised holes were up to 0.8 eV too deep; formation energies were 0.5 eV off for Schottky and Frenkel pairs, nearly all in halides, and a like calculation of neutral oxygen vacancies was 0.8 eV off."}, "notes": ["At a charge of 0 or above, the vacancy's holes can bond the anions around it in many ways. So further starting structures brought those anions together, or moved one towards the empty site. The most promising new structures, if any, were also relaxed in r²SCAN, and count where it finds them clearly lower. A still lower one isn't ruled out.", "The remaining notes are on the crystal's structure and ground state.", "The gap in r²SCAN is typically 20 to 30% too narrow, by our tests."], "caution": "Some of these results are doubtful; see the notes after them.", "values": {"host_band_gap_eV": 4.45, "stable_charges": null, "transition_levels": [{"charges": "0/-1", "above_valence_band_eV": null, "below_conduction_band_eV": null}, {"charges": "-1/-2", "above_valence_band_eV": 3.09, "below_conduction_band_eV": 1.36, "kind": "hole localised at the defect"}], "formation_energy_with_fermi_level_at_valence_band_top_eV": {"+4": 4.53, "0": null, "-1": 5.82, "-2": 8.91}, "formation_energy_with_fermi_level_in_mid_gap_eV": 3.6, "growth_for_these_energies": {"favours_the_defect": "most", "chemical_potentials_from_elements_at_0_K_eV": {"Mg": -4.85}, "in_equilibrium_with": ["the phases into which the crystal would decompose, in its place", "O₂ gas at 1000 K and 1 bar", "solid MgO from the Materials Project"]}, "opposite_growth": {"chemical_potentials_from_elements_at_0_K_eV": {"Mg": -2.67}, "in_equilibrium_with": ["the phases into which the crystal would decompose, in its place", "elemental Zn", "solid MgO from the Materials Project", "solid ZnO from the Materials Project"], "adds_to_formation_energy_eV": 2.17}, "unpaired_electrons": {"-1": 1, "-2": 0}, "capture_of_a_carrier": {"charge_before": -1, "captures": "electron", "zero_phonon_line_eV": 1.36, "relaxation_energy_eV": 0.87, "mean_phonon_energy_meV": 61, "huang_rhys_factor": 14.4, "classical_barrier_to_nonradiative_capture_eV": 0.07, "emission_peak_if_radiative_eV": null, "emission_width_at_300_K_eV": null}}, "structure": {"cell": {"a": 4.557}, "sites": [["Mg", "3c", 0, 0.5, 0.5], ["Zn", "1a", 0, 0, 0], ["O", "4e", 0.2518, 0.2518, 0.2518]], "relaxed_in": "r²SCAN", "starting_structure": "a calculated one from the Alexandria database"}, "ground_state": {"method": "r²SCAN", "program": "our DFT code", "energy_above_hull_meV_per_atom": 107, "magnetic_order": "none"}, "notes_on_the_results": {"notes": ["Charges from +4 to −2 were calculated, in a supercell of 72 atoms whose images lie 10.2 Å apart. There, at one mean-value k-point, away from Γ, VASP relaxed 45 defect structures with PBEsol, and then, with r²SCAN, the best at each charge that the defect held. A relaxation stops, often at its first step in the second functional, once it is predicted to gain under 4 meV more in the first or 8 meV in the second, and that gain is counted. One that runs out of steps may have up to 50 meV left. The size correction (after Kumagai and Oba) uses a static permittivity of 6.3.", "Aligned by the mean electrostatic potential, HSE06's valence-band top lies 0.87 eV below r²SCAN's, and its conduction-band bottom 0.23 eV above r²SCAN's, whose gap is 3.36 eV with the supercell's settings. Unless it is said below, a deep level stays put while those edges move, so its depth changes by that edge's shift.", "At the level (−1/−2) the hole is localised on a single O (one with 2 Mg and 1 Zn neighbours). Its energy is taken from the orbital that it empties, in the distorted cell with that orbital filled, since r²SCAN would spread it out, and moves with the valence-band top from r²SCAN to HSE06.", "At a charge of −2, its 4 nearest O (at first 1.97 Å away) move about 0.25 Å outwards. At a charge of +4, one O atom nearby moves 1.8 Å, into the empty site, and then has 2 O at 1.40 to 1.49 Å, while one other O atom moves 1.8 Å towards the site, and 4 atoms have between them formed 3 O–O bonds of 1.40 to 1.51 Å. At a charge of −1 the defect has the localised hole. 82% of its orbital is on one O. The O's 2 bonds to Mg, of 1.89 Å, lengthen by 0.10 Å, and its bond to Zn, of 1.89 Å, lengthens by 0.09 Å.", "These energies put the crystal 107 meV per atom above its competing phases of other formulas, so it is taken as level with them, which narrows the chemical potentials' range or fixes them.", "At a charge of −1 the defect can capture an electron from the conduction-band bottom, which frees 1.36 eV. The atoms then move, by 1.7 amu^½ Å in mass-weighted distance, and give 0.87 eV to phonons, so the emission peaks at 0.49 eV. Of that relaxation, 0.31 eV is the correction for the cell's size, mostly for the ions' polarisation beyond it. The motion and its forces are only those within the cell. By the forces that set off that motion, the phonons' mean energy is 61 meV, and so the Huang–Rhys factor is 14. That makes the band 0.54 eV wide at half its height in the cold, and 0.60 eV at 300 K. The two states' parabolas cross 0.07 eV up, which is the classical barrier to capture without light. Any error in HSE06's gap passes into these energies. Stiff modes rule the phonons' mean energy, so the Huang–Rhys factor is a lower bound. By these energies so much of what the capture frees goes to phonons that it would hardly give light, so its peak and width are only for information. In our tests in GaN, this method's emission peaks were 0.15 to 0.9 eV too low.", "These further numbers aren't settled. States at a charge of +3, +2, +1 and 0 aren't counted, since this method can't put a further, loosely held hole on the same footing as the trapped first one. If they are counted, then by r²SCAN's own states, at +4, +3, +2, +1, 0, −1 and −2, without the trapped one, (+4/+3) lies 1.09 eV inside the valence band, (+3/+2) lies 0.08 eV inside the valence band, (+2/0) lies 0.49 eV above the valence-band top, the metastable (+2/+1) lies 0.68 eV above the valence-band top and (0/−1) lies 1.89 eV above the valence-band top.", "By this method a hole also traps itself in the perfect crystal, by 0.42 eV, so no more than the rest of its depth binds it to the defect. Whether a charge more positive than 0 is stable isn't known, since that turns on an energy that this method can't give.", "These numbers aren't settled, and are only for information. The charges that came out stable are +4, −1 and −2. With the Fermi level at the valence-band top, the formation energy came out at 5.57 eV or less at a charge of 0. A bound isn't a run's energy, but that of the next charge with a weakly bound carrier added. Counted from the valence-band top, the runs put the level (+4/−1) at 0.26 eV.", "O₂ is taken as no richer than at 1000 K and 1 bar, and all else is at 0 K. No growth is in equilibrium with so unstable a crystal. Its own atoms' chemical potentials are on average 0.11 eV higher than those that are used, and one element's may be many times that, which would shift the formation energies, but not the levels.", "The size correction reaches 4.6 eV, so the energy at a charge of +4 and −2 is less sure. Only the nearest neighbours are listed, so longer bonds may be left out. HSE06 often makes so wide a gap too narrow, by a few tenths of an eV or, in the widest, by over 2 eV, so levels may lie further from one edge or both than is given, and one just inside the true gap may be missed. The edges' error also passes into the formation energies of charged states, and of those with a shallow or localised carrier.", "The remaining notes are on the crystal's structure and ground state.", "Another structure of this formula, one from the Materials Project in space group Pm-3m, lies 85 meV per atom below the crystal."]}, "run_times": {"this_property": ["Our DFT code, r²SCAN single point (8 atoms, 5×5×5 k-mesh): 5 s on 4 vCPUs (AMD EPYC).", "Our DFT code, HSE06 single point with band energies (8 atoms, 54 k-points, bands at 1 k-point): 9 s on 16 vCPUs (AMD EPYC).", "Our DFT code, r²SCAN single point with band energies (8 atoms, 256 k-points, bands at 4 k-points): 7 s on 4 vCPUs (AMD EPYC).", "Our DFT code, r²SCAN DFPT Γ-point phonons, permittivity and Born charges with their ground state (8 atoms, 5×5×5 k-mesh, further k-points of its own for the field's response): 24 s on 4 vCPUs (AMD EPYC).", "pydefect, finite-size charge corrections, 54 runs: 2 to 3 s each on 4 vCPUs (AMD EPYC), summing to 2.0 min.", "Its runs, timed or not, include those on the perfect crystal, and any on an element, but not those behind its hull of competing phases."]}}